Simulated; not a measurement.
{"formula": "CaB4S7", "space_group": "Pmn2_1", "property": "doping limits", "method": {"name": "r²SCAN supercells of the charged native defects, at one k-point, corrected for their size, and set against HSE06's band edges", "program": "VASP 6.6.1, with our DFT code for the band edges and the permittivity, and pydefect 0.10.1 for the correction", "known_error": "Where two crystals' limits differed by 0.75 eV or more, the one with the lower value had reached the higher measured carrier density in 26 of 26 p-type pairs, mostly against three oxides, and 36 of 47 n-type ones, and in wide gaps the limits can be too hopeful by 0.7 eV or more."}, "notes": ["The limits are from vacancies of Ca, B and S; interstitial Ca, B and S; the antisites S on Ca, S on B, Ca on S and B on S. Of the sites of S, only three were calculated. Net charges are in brackets, with any spin. With its electrons paired, each is taken at its usual charges, or, if it has none, at growing charges of both signs, up to one that is too great for it, and beyond 4 only as far as its ions' full charges lead. Unpaired electrons are tried where one of those states has a level for them. A listed state needn't be the defect's stable one anywhere in the gap, and at a high charge may include carriers that the host traps beside it. The supercell has 96 atoms, and its images lie 10.9 Å apart. There, at one mean-value k-point, away from Γ, VASP relaxed 105 defect structures with PBEsol, and then, with r²SCAN, each defect's best at each charge that it held. A relaxation stops, often at its first step in the second functional, once it is predicted to gain under 4 meV more in the first or 8 meV in the second, and that gain is counted. One that runs out of steps may have up to 50 meV left. The size correction (after Kumagai and Oba) uses a static permittivity of 11.1 to 17.9 by axis.", "A limit is the Fermi level at which the first of these native defects costs nothing, and says nothing of whether a dopant dissolves or is shallow.", "The remaining notes are on the crystal's structure and ground state.", "The gap in r²SCAN is typically 20 to 30% too narrow, by our tests."], "structure": {"cell": {"a": 13.165, "b": 5.469, "c": 5.27}, "sites": [["Ca", "2a", 0, 0.1569, 0], ["B", "4b", 0.1228, 0.6694, 0.3721], ["B", "4b", 0.2475, 0.1744, 0.389], ["S", "2a", 0, 0.8238, 0.4878], ["S", "4b", 0.1232, 0.3328, 0.4668], ["S", "4b", 0.1255, 0.7124, 1.0106], ["S", "4b", 0.2402, 0.8385, 0.5111]], "relaxed_in": "r²SCAN", "starting_structure": "a calculated one from the Alexandria database"}, "values": {"host_band_gap_eV": 3.77, "p_type_limit_above_valence_band_eV": 0.51, "n_type_limit_below_conduction_band_eV": 1.6, "growth_for_these_limits": "the best for each doping"}, "ground_state": {"method": "r²SCAN", "program": "our DFT code", "energy_above_hull_meV_per_atom": 43, "magnetic_order": "none"}, "notes_on_the_results": {"notes": ["Aligned by the mean electrostatic potential, HSE06's valence-band top lies 0.44 eV below r²SCAN's, and its conduction-band bottom 0.23 eV above r²SCAN's, whose gap is 3.11 eV with the supercell's settings. The chemical potentials are bounded by the crystal's competing phases, calculated in our DFT code with r²SCAN at 0 K. Any lower form of its own formula is ignored. These energies put the crystal 43 meV per atom above its competing phases of other formulas, so it is taken as level with them, which narrows the chemical potentials' range or fixes them.", "p-type limit: 0.51 eV, counted from the valence-band top into the gap. With the Fermi level there, the S vacancy (2+) costs nothing. This is with chemical potentials, counted from the elements at 0 K, of −4.67 eV for Ca, −0.87 eV for B and −0.25 eV for S, in equilibrium with solid B₂S₃ from our own calculations, solid CaS from the Materials Project and solid BS₂. The limit depends on how stable solid B₂S₃ really is, for which only a predicted structure was used.", "In that growth, with the Fermi level at the valence-band top, the formation energies, in the order in which the donors would pin it, are −1.02 eV for the S vacancy (2+), −0.82 eV for interstitial B (3+), −0.05 eV for interstitial B (2+, spin 1/2), 0.34 eV for Ca on S (4+), 0.84 eV for S on B (3+), 1.46 eV for B on S (3+), 1.65 eV for Ca on S (3+, spin 1/2), 1.29 eV for S on B (2+, spin 1/2), 1.32 eV for S on Ca (2+), 1.46 eV for interstitial Ca (2+), 2.15 eV for Ca on S (2+), 2.29 eV for B on S (2+, spin 1/2), 1.23 eV for the S vacancy (+, spin 1/2), 1.58 eV for S on Ca (+, spin 1/2), 1.97 eV for S on B (+), 2.61 eV for B on S (+), 3.81 eV for Ca on S (+, spin 1/2) and 4.27 eV for interstitial Ca (+, spin 1/2). Around the S vacancy (2+), its 2 nearest B (at first 1.90 Å away) move about 0.6 Å outwards.", "n-type limit: 1.60 eV, counted from the conduction-band bottom into the gap. With the Fermi level there, the Ca vacancy (2−) costs nothing. This is with chemical potentials, counted from the elements at 0 K, of −4.34 eV for Ca, −0.38 eV for B and −0.58 eV for S, in equilibrium with solid B₂S₃ from our own calculations, solid CaS from the Materials Project and solid BS from our own calculations. The limit depends on how stable solid B₂S₃ and solid BS really are, for which only a predicted structure was used.", "In that growth, with the Fermi level at the conduction-band bottom, the formation energies, in the order in which the acceptors would pin it, are −3.20 eV for the Ca vacancy (2−), −3.97 eV for the B vacancy (3−), −2.04 eV for the B vacancy (2−, spin 1/2), −3.30 eV for S on Ca (4−), −1.79 eV for S on Ca (3−, spin 1/2), −0.50 eV for the Ca vacancy (−, spin 1/2), −0.53 eV for S on Ca (2−), −0.49 eV for B on S (2−, spin 1/2), −0.53 eV for B on S (3−), 0.27 eV for B on S (−), 1.82 eV for the S vacancy (2−), 1.07 eV for S on Ca (−, spin 1/2), 2.92 eV for interstitial S (2−), 2.16 eV for the S vacancy (−, spin 1/2), 5.35 eV for Ca on S (2−), 3.32 eV for interstitial S (−, spin 1/2) and 5.95 eV for Ca on S (−, spin 1/2). Around the Ca vacancy (2−), its 12 nearest S (at first 2.94 to 3.46 Å away) move by under 0.05 Å on average.", "HSE06 often falls short in a gap this wide. DD-RSH-CAM, a hybrid whose exact exchange follows the crystal's screening in r²SCAN, puts the band edges 4.2 eV apart, by our DFT code and without spin–orbit coupling. With its edges in place of HSE06's, the same defects would give a p-type limit of 0.65 eV and an n-type limit of 1.87 eV. In our tests on four oxides and nitrides, published n-type limits lay within about 0.2 eV of DD-RSH-CAM's, and three p-type ones between the two hybrids'.", "S on Ca (4+), S on Ca (3+), B on S (5+) and B on S (4+) are left out, since each doesn't hold that charge here, and takes electrons from the valence band or from distant atoms. Ca on S (4−) and Ca on S (3−) are left out, since each doesn't hold that charge here, and gives electrons to the conduction band or to distant atoms. Whether a defect holds a charge was tested only in PBEsol or r²SCAN, so a state that is left out might be held with the Fermi level between r²SCAN's band edge and HSE06's."]}, "run_times": {"this_property": ["Our DFT code, r²SCAN single point (24 atoms, 36 k-points): 22 s on 4 vCPUs (Intel Xeon).", "Our DFT code, HSE06 single point with band energies (24 atoms, 18 k-points, bands at 6 k-points): 99 s on 16 vCPUs (AMD EPYC).", "Our DFT code, r²SCAN single point with band energies (24 atoms, 64 k-points, bands at 4 k-points): 52 s on 4 vCPUs (Intel Xeon).", "Our DFT code, r²SCAN DFPT Γ-point phonons, permittivity and Born charges with their ground state (24 atoms, 36 k-points, further k-points of its own for the field's response): 71 s on 16 vCPUs (AMD EPYC).", "Our DFT code, r²SCAN DFPT Γ-point phonons with their ground state (24 atoms, 100 k-points): 90 s on 16 vCPUs (AMD EPYC).", "pydefect, finite-size charge corrections, 140 runs: 2 to 5 s each on 4 vCPUs, summing to 7.3 min.", "Our DFT code, r²SCAN DFPT permittivity and Born charges with their ground state (24 atoms, 36 k-points, further k-points of its own for the field's response): 22 s on 16 vCPUs (AMD EPYC).", "Our DFT code, RPA@r²SCAN dielectric matrix at one q-point with its ground state (24 atoms, 2 k-points, 1,583 empty bands, 150 eV screening cutoff): 76 s on 16 vCPUs (Intel Xeon).", "Our DFT code, DD-RSH-CAM single point (24 atoms, 18 k-points): 68 s on 16 vCPUs (Intel Xeon).", "Our DFT code, DD-RSH-CAM's screened stand-in single point with band energies (24 atoms, 18 k-points, bands at 6 k-points): 3.0 min on 16 vCPUs (Intel Xeon).", "Its runs, timed or not, include those on the perfect crystal, and any on an element, but not those behind its hull of competing phases."]}}